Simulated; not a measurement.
{"formula": "YCu2ScO4", "space_group": "P-3m1", "property": "elastic stiffness", "method": {"name": "r²SCAN, from the stresses under strains of about 1% with the atoms relaxed, at 0 K", "program": "dft", "known_error": "In our tests of r²SCAN on semiconductors and insulators without moments, the bulk modulus was typically 6% from the measured one (167 crystals), and the shear modulus 4%, mostly too high (57)."}, "notes": ["The constants are the independent ones, in Voigt's notation, with x along a and y in the plane of a and b.", "The first three moduli are a polycrystal's, as Hill's means of Reuss's and Voigt's bounds, and they give the sound speeds and the Debye temperature. The hydrostatic bulk modulus is a single crystal's, in the limit of zero pressure. The minimum conductivity is Cahill's estimate of what vibrations alone would carry in the same solid fully disordered, at high temperature, and isn't the crystal's.", "An elastically stable crystal can still have unstable vibrations.", "The remaining notes are on the crystal's structure and ground state.", "r²SCAN binds monovalent Cu in oxides too weakly against divalent Cu and the metal, by about 0.1 eV for each Cu atom in our test against measurement. So it makes Cu₂O unstable against CuO and Cu, though the real one is stable.", "r²SCAN puts Cu's and Ag's filled d levels too high, so such a compound's gap is typically 0.8 to 1.5 eV too narrow, and can close."], "caution": "Some of these results are doubtful; see the notes after them.", "structure": {"cell": {"a": 3.381, "c": 11.348}, "sites": [["Y", "1a", 0, 0, 0], ["Cu", "2d", "1/3", "2/3", 0.2569], ["Sc", "1b", 0, 0, 0.5], ["O", "2d", "1/3", "2/3", 0.0969], ["O", "2d", "1/3", "2/3", 0.4165]], "relaxed_in": "r²SCAN", "starting_structure": "a calculated one from the Open Quantum Materials Database"}, "values": {"bulk_modulus_GPa": 136, "shear_modulus_GPa": 39.8, "young_modulus_GPa": 109, "poisson_ratio": 0.37, "elastically_stable": true, "elastic_constants_GPa": {"C11": 197, "C12": 72.9, "C13": 100, "C33": 333, "C44": 16.5, "C14": -1.4}, "density_g_per_cm3": 4.8, "hydrostatic_bulk_modulus_GPa": 131, "bulk_modulus_bounds_GPa": [131, 142], "shear_modulus_bounds_GPa": [30.2, 49.3], "universal_anisotropy_index": 3.2, "bulk_over_shear_modulus": 3.42, "young_moduli_along_x_y_z_GPa": [156, 156, 259], "linear_compressibilities_along_x_y_z_per_TPa": [3.33, 3.33, 1.0], "longitudinal_sound_speed_km_per_s": 6.27, "transverse_sound_speed_km_per_s": 2.88, "mean_sound_speed_km_per_s": 3.24, "debye_temperature_K": 400, "minimum_lattice_thermal_conductivity_W_per_m_K": 1.1}, "ground_state": {"method": "r²SCAN", "program": "dft", "energy_above_hull_meV_per_atom": 59, "magnetic_order": "none"}, "notes_on_the_results": {"notes": ["The crystal is so anisotropic that its polycrystal's shear modulus, and what follows from that, is only a rough guide."]}, "run_times": {"this_property": ["r²SCAN relaxation in a fixed cell for the elastic constants, 4 runs (8 atoms, 225 k-points, 4 steps): 8 to 12 s each on 16 vCPUs (AMD EPYC), summing to 42 s.", "r²SCAN relaxation in a fixed cell for the elastic constants (8 atoms, 225 k-points, 2 steps): 9 s on 4 vCPUs (AMD EPYC).", "Together these used 12 vCPU-minutes."]}}